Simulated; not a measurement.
{"formula": "Yb3TaO6", "space_group": "C2/m", "property": "Bader charges", "method": {"name": "r²SCAN, with Bader's analysis of the density", "program": "our DFT code", "known_error": "In our tests on over 100 crystals, our DFT code's and VASP's mean charges of an element differed by 0.01 e in the median, and by about 0.3 e at most, in perchlorates, where our DFT code's match a calculation with all the electrons."}, "notes": ["Sites are numbered by element in the order of the structure's list, and are given only where an element's atoms differ by 0.05 e or more.", "A Bader charge is not an oxidation state: in a salt it's usually smaller, and in an alloy it also counts how the atoms share the space.", "Our own script averages the atoms' charges, and gives any maximum of the density on a bond between two like atoms of a non-metal or metalloid to those atoms.", "Electrons between the atoms, as in an electride, count as an atom's unless the density has a maximum there.", "The values leave out spin–orbit coupling.", "The remaining notes are on the crystal's structure and ground state.", "r²SCAN binds trivalent Yb too weakly, by about 0.6 eV for each Yb atom beyond its usual error, and divalent YbCl₂ by 0.4, in our tests against measurement. It also puts Yb's filled 4f levels too high, which narrows the gap of a compound of divalent Yb or closes it.", "r²SCAN can give a metal moments that are too large, or that the real one lacks, and can choose the wrong order."], "caution": "The crystal's structure or ground state is in some doubt; see the notes after the results.", "values": {"mean_charges_e": {"Yb": 1.81, "Ta": 2.97, "O": -1.4}, "charges_of_unlike_sites_e": {"Yb1": 1.87, "Yb2": 1.77}, "mean_basin_volumes_Å3": {"Yb": 14.1, "Ta": 9.0, "O": 13.6}}, "structure": {"cell": {"a": 9.788, "b": 5.748, "c": 5.664, "beta": 123.73}, "sites": [["Yb", "2a", 0, 0, 0], ["Yb", "4i", 0.2479, 0, 0.7137], ["Ta", "2d", 0, 0.5, 0.5], ["O", "4i", 0.2736, 0, 0.1413], ["O", "8j", 0.0755, 0.2598, 0.3435]], "relaxed_in": "r²SCAN", "starting_structure": "a calculated one from the Alexandria database"}, "ground_state": {"method": "r²SCAN", "program": "our DFT code", "energy_above_hull_meV_per_atom": 78, "magnetic_order": "ferromagnetic", "kind_of_order_is_decided_in_this_method": false}, "notes_on_the_results": {"notes": ["The remaining notes are on the crystal's structure and ground state.", "The crystal lies 78 meV per atom above another structure of this formula, one built by analogy with a form of Ca₃WO₆, in space group R-3.", "The magnetic order is undecided, since the lowest states are too close to rank with confidence.", "With an open 4f shell on Yb, the crystal may really have a gap: in our tests r²SCAN left none in NaYbS₂, to which HSE06 gave 2.2 eV.", "Spin–orbit coupling takes the ground state's density of states at the Fermi level from 1.23 to 1.62 per eV per atom. So large a change may come from a sharp peak, and is then unreliable."]}, "run_times": {"this_property": ["Our DFT code, r²SCAN single point with Bader charges (10 atoms, 840 k-points, spin-polarised): 61 s on 16 vCPUs (Intel Xeon)."]}}